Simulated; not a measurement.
{"formula": "Tl4Nd3DyS8", "space_group": "R-3m", "property": "relaxed structure and formation energy", "method": {"name": "r²SCAN+rVV10", "program": "our DFT code"}, "notes": ["A learned potential took the relaxation's first steps, and DFT finished it. No distortion of lower symmetry was looked for, except any that an order of spins or orbitals brings, so the crystal may be unstable against one.", "The values with spin–orbit coupling rest on a further run, with no atom moved. All the others leave it out. In our tests on six compounds, our DFT code and VASP differed by 0.01 eV per atom on average in the coupling's effect on the formation energy.", "The hull is built from a list of measured and predicted phases of these elements, in the same method. Most of those were relaxed by a learned potential and then loosely by DFT, which in a few left the potential's cell as it was.", "A label such as Tl1 counts that element's sites, in the structure's order.", "Our list of phases has no other structure of this formula, so none was compared.", "Nd and Dy are calculated as trivalent, with their 4f electrons held in the core, so those moments and levels are left out. Their PAW files are pslibrary's, regenerated with an added f projector that was set by agreement with VASP.", "Holding 4f in the core leaves false steps in formation energy from one lanthanide to the next. The energy above the hull mostly cancels these steps. A frozen 4f shell overstates the lanthanides' contraction. In our r²SCAN tests against measured cells, insulators' volumes were typically 2% too large with Pr or Nd and 1 to 2% too small with Dy to Tm, against 0.5% too large with Y, La or Lu.", "The gap in r²SCAN+rVV10 is typically 20 to 30% too narrow, by our tests.", "Its values with spin–orbit coupling are our DFT code's without it, plus the changes that VASP finds in r²SCAN, since our DFT code can't add it with our PAW files that hold 4f electrons in the core."], "caution": "Some of these results are doubtful; see the notes after them.", "structure": {"cell": {"a": 8.21, "c": 22.313}, "sites": [["Tl", "3a", 0, 0, 0], ["Tl", "9e", 0.5, 0, 0], ["Nd", "9d", 0.5, 0, 0.5], ["Dy", "3b", 0, 0, 0.5], ["S", "6c", 0, 0, 0.2362], ["S", "18h", 0.1625, 0.8375, 0.5682]], "relaxed_in": "r²SCAN+rVV10", "before_relaxation": {"source": "a calculated one from the Alexandria database", "space_group": "R-3m", "cell": {"a": 8.291, "c": 22.51}, "sites": [["Tl", "3a", 0, 0, 0], ["Tl", "9e", 0.5, 0, 0], ["Nd", "9d", 0.5, 0, 0.5], ["Dy", "3b", 0, 0, 0.5], ["S", "6c", 0, 0, 0.2351], ["S", "18h", 0.1627, 0.8373, 0.5672]]}}, "values": {"formation_energy_eV_per_atom": -1.692, "energy_above_hull_meV_per_atom": 4, "band_gap_eV": 1.65, "density_g_per_cm3": 6.38, "volume_Å3_per_atom": 27.13, "magnetic_order_without_4f_moments": "none", "formation_energy_with_spin_orbit_eV_per_atom": -1.656, "band_gap_with_spin_orbit_eV": 1.64, "dimensions_of_bonding": 3, "is_polar": false, "nearest_neighbours_Å": {"Dy–S": 2.77, "Nd–S": 2.83, "Tl–S": 3.21}, "neighbours": {"Tl1": "6 S at 3.28 Å [TlS₆ octahedron, angles 80 to 100°]", "Tl2": "6 S at 3.21 Å [TlS₆ octahedron, angles 77 to 103°]", "Nd": "6 S (2 at 2.83 and 4 at 2.84 Å) [NdS₆ octahedron, angles 84 to 96°]", "Dy": "6 S at 2.77 Å [DyS₆ octahedron]", "S1": "3 Nd at 2.83 Å and 3 Tl at 3.21 Å", "S2": "1 Dy at 2.77 Å, 2 Nd at 2.84 Å and 3 Tl (2 at 3.21 and 1 at 3.28 Å)"}, "lowest_mixture_of_other_formulas": [{"formula": "TlNdS2", "space_group": "R-3m", "share_of_atoms": 0.75, "formation_energy_eV_per_atom": -1.681, "structure_is_from": "the Materials Project"}, {"formula": "TlDyS2", "space_group": "R-3m", "share_of_atoms": 0.25, "formation_energy_eV_per_atom": -1.739, "structure_is_from": "the Materials Project"}], "energy_above_that_mixture_meV_per_atom": 4}, "notes_on_the_results": {"notes": ["Through its 6 S, Tl1 shares edges with 6 Tl and 6 Nd, and corners with 6 Dy. Through its 6 S, Tl2 shares edges with 6 Tl, 4 Nd and 2 Dy, and corners with 6 Nd. Through its 6 S, Nd shares edges with 6 Tl, 4 Nd and 2 Dy, and corners with 6 Tl. Through its 6 S, Dy shares edges with 6 Tl and 6 Nd, and corners with 6 Tl.", "The formation energy is relative to hcp Tl, double hcp Nd, hcp Dy (taken without spin, though weak 5d moments would lower that metal by about 20 meV per atom in r²SCAN with 4f frozen) and orthorhombic S₈.", "No moments survive from a start with parallel spins.", "Whether the band gap is direct is left open, since the calculated cell is nearly 4 copies of a smaller one, whose bands it folds together.", "In VASP's r²SCAN, the gap with spin–orbit coupling is 1.70 eV, against 1.71 eV without it."], "on_the_method": {"known_error": "On compounds with a large volume per atom in our tests, it missed measured formation enthalpies by 0.06 eV per atom and volumes by 1.7% on average. Its competing phases and elements may have used any of our builds. Put on one zero, their energies agreed within 0.13 meV per atom in nine of ten, but about one magnetic run in fifty ended in another state."}}, "run_times": {"relaxation_and_ground_state": ["The learned potential PET-OMat, first guess at the structure, which DFT may not use (16 atoms): 8 s on 4 vCPUs (Intel Xeon).", "Our DFT code, r²SCAN+rVV10 single point (16 atoms, 25 k-points, spin-polarised): 18 s on 4 vCPUs (Intel Xeon).", "Our DFT code, r²SCAN+rVV10 relaxation, 2 runs (16 atoms): 5 s (108 k-points, 2 steps) and 7 s (25 k-points, 5 steps) on 16 vCPUs.", "Our DFT code, r²SCAN+rVV10 single point with band energies (16 atoms, 25 k-points, bands at 36 k-points): 12 s on 16 vCPUs (Intel Xeon).", "Our DFT code, r²SCAN+rVV10 single point with band energies (16 atoms, 25 k-points, bands at 14 k-points): 18 s on 4 vCPUs (Intel Xeon)."]}}